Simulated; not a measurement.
{"formula": "K2CdPH", "space_group": "P2_1/m", "property": "effective masses", "method": {"name": "r²SCAN without spin–orbit coupling or phonons, as the bare bands' conductivity masses, averaged over each edge's carriers at 300 K", "program": "The DFT code and BoltzTraP2 26.3.1", "known_error": "In our tests against HSE06 with spin–orbit coupling, r²SCAN's mean masses were 8% off for the electrons of 12 semiconductors and 13% off for the holes of nine, which were mostly too light."}, "notes": ["A carrier's mass is the harmonic mean over directions.", "The distance to the next band is the least at one k-point, among the states within 0.1 eV of the edge.", "Values are capped at 50 mₑ. A heavier mass is only rough, and the interpolation's noise can make it far too light.", "Coordinates of k are in the reciprocal axes of the conventional cell.", "The remaining notes are on the crystal's structure and ground state.", "The gap in r²SCAN is typically 20 to 30% too narrow, by our tests."], "structure": {"cell": {"a": 7.228, "b": 4.438, "c": 7.92, "beta": 107.62}, "sites": [["K", "2e", 0.1075, 0.25, 0.368], ["K", "2e", 0.2686, 0.25, 0.9543], ["Cd", "2e", 0.5612, 0.25, 0.6622], ["P", "2e", 0.6353, 0.25, 0.3341], ["H", "2e", 0.8217, 0.25, 0.8355]], "relaxed_in": "r²SCAN", "starting_structure": "a calculated one from the Alexandria database"}, "values": {"electron_mass_mₑ": 0.37, "electron_masses_by_direction_mₑ": {"along b": 0.17, "at 17° from [101]": 0.52, "at 11° from [10−1]": 2.1}, "electron_density_of_states_mass_mₑ": 0.56, "effective_density_of_conduction_states_at_300_K_per_cm3": 1e+19, "conduction_bottom_at": "zone-boundary point k = (0.5, 0, 0)", "distance_to_the_next_conduction_band_eV": 0.66, "hole_mass_mₑ": 0.61, "hole_masses_by_direction_mₑ": {"along b": 0.21, "along c": 16, "normal to the bc plane": "over 50"}, "hole_density_of_states_mass_mₑ": 3.6, "effective_density_of_valence_states_at_300_K_per_cm3": 1.7e+20, "valence_top_at": "zone-boundary point k = (0, 0, 0.5)", "distance_to_the_next_valence_band_eV": 0.1}, "ground_state": {"method": "r²SCAN", "program": "dft", "energy_above_hull_meV_per_atom": 2, "magnetic_order": "none"}, "notes_on_the_results": {"notes": ["Holes, whose edge lies at the zone-boundary point k = (0, 0, 0.5): 0.21 mₑ along b, 16.5 along c and over 270 normal to the bc plane, with a harmonic mean of 0.61. Their density-of-states mass, with all bands and valleys, is 3.64 mₑ. At the edge's own wavevector, the next band lies 0.22 eV lower. Among the states within 0.1 eV of the edge, that vertical distance falls to about 0.10 eV."]}, "run_times": {"this_property": ["r²SCAN single point with band energies (10 atoms, 36 k-points, bands at 72 k-points): 21 s on 4 vCPUs (Intel Xeon).", "r²SCAN single point with band energies, 4 runs (10 atoms, 36 k-points): from 11 s to 19 s (both of those: bands at 320 k-points) on 16 vCPUs (Intel Xeon), summing to 54 s.", "BoltzTraP2, band interpolation and Boltzmann transport (10 atoms, 5 bands, 568 irreducible k-points): 6 s on 4 vCPUs (AMD EPYC).", "Together these used 16 vCPU-minutes."]}}